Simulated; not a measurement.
{"formula": "PbSe", "space_group": "Fm-3m", "property": "a dopant's or impurity's charge states, levels and formation energy", "of": {"defect": "As on Pb's site"}, "series": ["Guests on Pb's site in PbSe (Fm-3m)", "As on Pb's site in different crystals"], "results": {"r²SCAN+rVV10": {"method": {"name": "r²SCAN+rVV10 supercell at one k-point, searched from several starting structures in PBEsol, corrected for its size, and set against HSE06's band edges, with the energies of the states that are stable or nearly so from a larger supercell of 128 atoms at four k-points", "program": "VASP 6.6.1 for the supercells and the alignment of the band edges, and our DFT code for the host's permittivities, gap in HSE06 and competing phases, with our own scripts for the search, the relaxations and the size correction", "known_error": "As it's run here, 16 levels of single donors were 0.12 eV from measured ones on average, or 39% of their mean depth. It gave no value for 4 more, which may be the harder ones. For impurities of all sorts it missed our pass mark in Ge, since it lacked over a fifth of the levels and it often mistook the change from one guest to another: 29 levels were 24% of the gap off on average, and mostly too high. The tests of the method as it's run here weren't blind: the calculation, and our rules for which values count, were refined after results on those cases had been seen, though nothing was fitted to them. With earlier builds and no larger supercell, a blind test missed our pass mark on 20 donors, whose depths were 0.15 eV from measured ones on average (75% of the mean depth). Formation energies were checked only for 8 interstitial 3d metals in Si, and were 0.43 eV (16%) from measured ones on average, and mostly too low.", "formation_energies": "They are VASP's, all lowered by 0.02 eV, which is our DFT code's difference from it on single points at a charge of +1, each with its own elements. That is because VASP's PAW files here are lighter."}, "values": {"host_band_gap_in_HSE06_eV": 0.72, "stable_charges": [1, 0], "transition_levels": [{"charges": "+1/0", "rests_on": "a hydrogen-like model with r²SCAN's band mass", "above_valence_band_eV": 0.72, "below_conduction_band_eV": 0.0, "kind": "shallow donor"}], "formation_energy_with_fermi_level_at_valence_band_top_eV": {"+1": 0.35, "0": 1.06}, "formation_energy_with_fermi_level_in_mid_gap_eV": 0.71, "growth_for_these_energies": {"favours_the_defect": "most", "chemical_potentials_from_elements_at_0_K_eV": {"As": 0.0, "Pb": -1.1}, "in_equilibrium_with": ["elemental As", "solid As₂Se₃ from the Materials Project"]}}, "bader_charges": {"method": "Bader's partition of r²SCAN+rVV10's density in our DFT code, on VASP's structures and spins, in units of e. They are usually much smaller than formal charges.", "by_the_cell's_charge": {"+1": {"guest": 0.62, "atom_that_it_replaces": 0.96, "nearest_neighbours": [{"element": "Se", "count": 3, "mean_charge": -0.74, "in_the_perfect_crystal": -0.96}]}}}, "second_code": {"method": "Our DFT code repeated the stable states in r²SCAN+rVV10 as single points on VASP's structures and spins, with its own PAW files and its own energies of the elements. It then searched each for a lower electronic state, with the spin free and the atoms held. The structures, the band edges, any change in a larger supercell and any hydrogen-like estimate are taken from the first calculation, so those aren't checked.", "formation_energy_from_the_elements_in_mid_gap": {"VASP_eV": 1.83, "dft_eV": 1.81, "difference_as_percent": -1.0}, "search_by_charge": {"+1": "It found no state more than 0.05 eV lower."}}}, "HSE06": {"method": {"name": "HSE06 supercell at one k-point, with the atoms relaxed from where r²SCAN+rVV10 left them after a search in PBEsol, and corrected for its size, with r²SCAN+rVV10's changes of energy in a larger supercell of 128 atoms at four k-points", "program": "Our DFT code, after the semilocal runs in VASP 6.6.1, with our own scripts for the search, the relaxations and the size correction", "known_error": "As it's run here, 19 levels of single donors were 0.10 eV from measured ones on average, or 32% of their mean depth. It gave no value for 1 more, which may be the harder ones. For impurities of all sorts it missed our pass mark in Ge, since it lacked over a fifth of the levels and it often mistook the change from one guest to another: 30 levels were 24% of the gap off on average, and mostly too high. The tests of the method as it's run here weren't blind: the calculation, and our rules for which values count, were refined after results on those cases had been seen, though nothing was fitted to them. With an earlier build of VASP, no larger supercell and the atoms held, a blind test missed our pass mark on 20 donors, whose depths were 0.13 eV from measured ones on average (59% of the mean depth)."}, "values": {"host_band_gap_eV": 0.72, "stable_charges": [1, 0], "transition_levels": [{"charges": "+1/0", "rests_on": "a hydrogen-like model with r²SCAN's band mass", "above_valence_band_eV": 0.72, "below_conduction_band_eV": 0.0, "kind": "shallow donor"}]}}, "DD-RSH-CAM": {"method": {"name": "DD-RSH-CAM supercell at one k-point, with the atoms relaxed from where r²SCAN+rVV10 left them after a search in PBEsol, and corrected for its size, with r²SCAN+rVV10's changes of energy in a larger supercell of 128 atoms at four k-points", "program": "Our DFT code, after the semilocal runs in VASP 6.6.1, with our own scripts for the search, the relaxations and the size correction", "known_error": "As it's run here, 20 levels of single donors were 0.15 eV from measured ones on average, or 50% of their mean depth, and mostly too deep. For impurities of all sorts it missed our pass mark in Ge, since it lacked over a fifth of the levels and it often mistook the change from one guest to another: 30 levels were 23% of the gap off on average, and mostly too high. The tests of the method as it's run here weren't blind: the calculation, and our rules for which values count, were refined after results on those cases had been seen, though nothing was fitted to them. With an earlier build of VASP, no larger supercell and the atoms held, a blind test missed our pass mark on 17 donors, whose depths were 0.19 eV from measured ones on average (79% of the mean depth)."}, "values": {"host_band_gap_eV": 0.54, "stable_charges": [1, 0], "transition_levels": [{"charges": "+1/0", "rests_on": "a hydrogen-like model with r²SCAN's band mass", "above_valence_band_eV": 0.54, "below_conduction_band_eV": 0.0, "kind": "shallow donor"}]}}}, "formation_energy_from_the_elements_in_mid_gap": {"about": "The guest comes from its element at 0 K, and any atom that it replaces returns to its own, so no compound limits their chemical potentials. The Fermi level is in the middle of HSE06's gap, and each method has its own lowest charge there. The elements have r²SCAN's structures and magnetic orders in each method, but for weak moments and moves worth under 0.05 eV, and any change that r²SCAN found in a larger supercell is added in each. Unless it's noted otherwise, the r²SCAN and rev-vdW-DF2 values are VASP's, shifted by our DFT code's difference from it on single points in r²SCAN. The HSE06 value comes from the same code and supercells as its levels, with no dispersion forces. The rev-vdW-DF2 value comes from single points in VASP on r²SCAN's structures and spins, at each charge within 0.5 eV of the lowest in r²SCAN. HSE06's and rev-vdW-DF2's formation energies haven't been checked against measurements.", "r²SCAN+rVV10": {"program": "VASP, shifted towards our DFT code", "charge": 1, "energy_eV": 1.81}, "HSE06": {"program": "our DFT code", "charge": 1, "energy_eV": 1.6, "by_charge_with_fermi_level_at_valence_band_top_eV": {"+1": 1.24}}, "rev-vdW-DF2": {"program": "VASP, shifted towards our DFT code", "charge": 1, "energy_eV": 1.53}, "agreement": {"on_the_sign": "they agree", "spread_eV": 0.28, "spread_as_percent_of_the_mean_size": 17}}, "explaining_quantities": {"about": "These are for the first supercell, and the charges that came out stable, except those whose energy is only an estimate. Each functional relaxes from the last one's structure, and stops once it's predicted to gain under 8 meV more (16 in r²SCAN, after its first step), so distances may be a few hundredths of an Å off its own minimum, or still the last one's. One k-point can split bonds that should be equal, by as much as 6% for a soft centre in a narrow gap, and so a splitting of that size doesn't show a real distortion. A guest's move off its site may be false too. Orbitals are Kohn–Sham ones at the supercell's one k-point, which misses the band edges, and count from that functional's own valence-band top with no correction for the cell's charge, so they aren't transition levels. The nearest atoms needn't all be bonded.", "host_band_edges_on_r²SCAN+rVV10's_structure_with_the_mean_potentials_aligned": {"r²SCAN+rVV10": {"valence_band_top_eV": 0.0, "conduction_band_bottom_eV": 0.57}, "HSE06": {"valence_band_top_eV": -0.12, "conduction_band_bottom_eV": 0.6}}, "host_static_permittivity_in_r²SCAN_principal_values": [215.4, 215.4, 215.4], "r²SCAN+rVV10": {"moments_and_shares": "within VASP's atomic spheres", "nearest_atoms_of_the_replaced_atom_Å": {"Se": [3.07, 3.07, 3.07, 3.07, 3.07, 3.07]}, "by_charge": {"+1": {"nearest_atoms_Å": {"Se": [2.47, 2.48, 2.48, 3.31, 3.42, 3.43]}, "guest_off_its_site_Å": 0.44, "largest_move_of_a_host_atom_Å": 0.42, "the_cell's_moment_μB": 0, "highest_filled_orbital": {"eV": -0.41, "percent_on_the_guest": 0}, "lowest_empty_orbital": {"eV": 0.83, "percent_on_the_guest": 11}}}}, "HSE06": {"moments_and_shares": "Hirshfeld's and Voronoi's, in our DFT code", "nearest_atoms_of_the_replaced_atom_Å": {"Se": [3.07, 3.07, 3.07, 3.07, 3.07, 3.07]}, "by_charge": {"+1": {"nearest_atoms_Å": {"Se": [2.45, 2.45, 2.45, 3.38, 3.46, 3.46]}, "guest_off_its_site_Å": 0.46, "largest_move_of_a_host_atom_Å": 0.44, "the_cell's_moment_μB": 0, "highest_filled_orbital": {"eV": -0.47, "percent_on_the_guest": 0}, "lowest_empty_orbital": {"eV": 1.05, "percent_on_the_guest": 6}}}}, "DD-RSH-CAM": {"moments_and_shares": "Hirshfeld's and Voronoi's, in our DFT code", "nearest_atoms_of_the_replaced_atom_Å": {"Se": [3.07, 3.07, 3.07, 3.07, 3.07, 3.07]}, "by_charge": {"+1": {"nearest_atoms_Å": {"Se": [2.46, 2.46, 2.47, 3.34, 3.44, 3.44]}, "guest_off_its_site_Å": 0.44, "largest_move_of_a_host_atom_Å": 0.43, "the_cell's_moment_μB": 0, "highest_filled_orbital": {"eV": -0.5, "percent_on_the_guest": 0}, "lowest_empty_orbital": {"eV": 0.87, "percent_on_the_guest": 7}}}}}, "structure": {"host": {"relaxed_in": "r²SCAN+rVV10", "relaxed_by": "our DFT code", "cell": {"a": 6.141}, "sites": [["Pb", "4a", 0, 0, 0], ["Se", "4b", 0.5, 0.5, 0.5]], "starting_structure": "a measured one from the Crystallography Open Database"}, "defect_in_r²SCAN+rVV10": {"supercell_vectors_Å": [[9.211, 0.0, -9.211], [0.0, 9.211, -9.211], [9.211, 9.211, 0.0]], "the_16_nearest_atoms_from_the_guest_by_charge_Å": {"+1": [["Se", 2.45, -0.17, -0.29], ["Se", -0.29, -0.16, 2.45], ["Se", -0.3, 2.45, -0.29], ["Se", -0.33, -3.28, -0.33], ["Se", -0.32, -0.21, -3.4], ["Se", -3.4, -0.22, -0.32], ["Pb", 2.9, -0.19, 2.9], ["Pb", 2.89, 2.96, -0.22], ["Pb", -0.22, 2.96, 2.89], ["Pb", 2.83, -3.29, -0.22], ["Pb", -0.22, -3.3, 2.83], ["Pb", -3.33, -0.2, 2.82], ["Pb", 2.83, -0.2, -3.33], ["Pb", -0.23, 2.84, -3.33], ["Pb", -3.33, 2.84, -0.23], ["Pb", -3.26, -3.24, -0.23]]}}}, "notes": {"on all the methods": ["Charges from +3 to −1 were calculated, in a supercell of 54 atoms whose images lie 13.0 Å apart. There, at one mean-value k-point, away from Γ, VASP relaxed 44 defect structures with PBEsol, and then, with r²SCAN+rVV10, the best at each charge that the defect held. A relaxation stops, often at its first step in the second functional, once it is predicted to gain under 4 meV more in the first or 8 meV in the second (16 after its first step), and that gain is counted. One that runs out of steps may have up to 50 meV left. The size correction (after Kumagai and Oba) uses a static permittivity of over 200. Of the structures in PBEsol, 24 began from random distortions, at charges of +1 and −1, and nine of these came to no usable end. Where PBEsol left other forms near the best there, the lowest few were relaxed in r²SCAN+rVV10 too. Last, one in PBEsol began from the best structure of a nearby charge. That stage, with its finds carried to nearby charges, lowered the first supercell's own state by 0.11 eV at −1. Since the first supercell's size can decide between close structures, one more of them, at a charge of +1, was relaxed in r²SCAN+rVV10 in a larger one too. No clearly lower state came of that. Its best at +3 was so far from stable in PBEsol that it was taken no further.", "Only the nearest neighbours are listed, so longer bonds may be left out.", "Every value leaves out spin–orbit coupling, which in r²SCAN+rVV10 narrows the host's gap by 0.54 eV (95%).", "The host was relaxed with its symmetry kept. On a coarser k-mesh that both codes took, VASP's gap with the supercell's PAW files differs from our DFT code's in HSE06 by +0.020 eV (+2.7%), and in DD-RSH-CAM by +0.061 eV (+11.4%). The conduction-band bottom is set by our DFT code's gap, so depths below it from VASP's cells would change by as much against VASP's own.", "DD-RSH-CAM's share of exact exchange comes from the electronic permittivity in r²SCAN, and wasn't made self-consistent. Fitted to the screening in the random-phase approximation on r²SCAN's bands, its inverse range is 1.19 Å⁻¹.", "Spin–orbit coupling closes the host's gap in r²SCAN, or nearly does, and may invert its bands, so that gap's change may understate how far the edges move.", "The search can still miss a lower structure. In 91 settled defects of a random sample, twelve further random starting structures at each charge that they held lowered the least energy at some Fermi level by over 0.1 eV in 11, in r²SCAN's first supercell. The median of those falls was 0.4 eV (17% of the gap), and the largest 1.9 eV. Counting unstable charges too, 27 of 424 states fell by over 0.1 eV. This record's values include no such further random structures.", "At a charge of −1, the stage with random starts replaced the search's earlier state, for a gain of under 0.5 eV. That earlier state didn't go on to any larger supercell or hybrid, where it could be the lower. ", "To scale any error here, 0.1 eV is 14% of this crystal's gap in HSE06. The tests and other runs of ours that the methods' notes cite mostly used earlier builds of the programs."], "on r²SCAN+rVV10": ["Aligned by the mean electrostatic potential, HSE06's valence-band top lies 0.12 eV below r²SCAN+rVV10's, and its conduction-band bottom 0.03 eV above r²SCAN+rVV10's, whose gap is 0.57 eV with the supercell's settings. Unless it is said below, a deep level stays put while those edges move, so its depth changes by that edge's shift.", "With r²SCAN+rVV10, VASP also relaxed the states that are stable or nearly so in a larger supercell, of 128 atoms whose images lie 17.4 Å apart, and corrected them likewise. That changed their energies by +0.24 eV at +1. In that cell they and the perfect crystal were last relaxed with four k-points in place of one, which by itself changed their energies by up to 0.01 eV. The results include those changes, while the structures are the first cell's. Any other charge takes the change of the nearest one that was repeated. Counting from the valence-band top, the first cell alone gave (+1/0) shallow, under 0.01 eV from the conduction-band bottom by a hydrogen-like model. A still larger cell might move the formation energy by up to as much again, either way.", "The level (+1/0) is shallow: no deeper state of its electron was found by a search that began in PBEsol, and a hydrogen-like model with a calculated band mass of 0.17 free-electron masses binds it by under 0.01 eV. No negative state was found to be stable in the gap (though the crossing (+1/−1) lies only 0.16 eV inside the conduction band).", "At a charge of +1, it has 3 Se at 2.48 Å, where Pb had 6 Se at 3.07 Å (of which 3 Se are now 3.31 to 3.43 Å away), and lies 0.4 Å off the site.", "At a charge of −1 it or the atoms near it can rearrange, but the best such structure that was found misses being stable by 0.32 eV where it comes nearest: it has 3 Se at 2.49 to 2.72 Å, where Pb had 6 Se at 3.07 Å (of which 3 Se are now 3.72 to 3.96 Å away), and lies 1.1 Å off the site.", "The chemical potentials rest on energies at 0 K in r²SCAN+rVV10, by our DFT code, of the elements, the host and any competing phases, each relaxed within its symmetry and searched for lower magnetic states in small cells. Those phases were picked from lists of known and predicted crystals by earlier calculations and learned potentials' estimates, so one may have been missed. Unmeasured cells that seem to be only the host with a little of the guest weren't counted."], "on HSE06": ["Our DFT code then relaxed the perfect cell and three of the defect's structures in HSE06, on the same lattice but without dispersion forces. The perfect cell's atoms hardly moved. The valence-band top is the perfect cell's highest level, moved by HSE06's step from its k-point to the true top, and the gap of 0.7 eV is HSE06's by our DFT code.", "At each structure's end our DFT code searched for a lower electronic state, with the net spin free. The atoms were held in that search, so it can miss a state that is lower only once they have moved. For the states that count it found none more than 0.03 eV lower.", "With r²SCAN+rVV10, VASP also relaxed the states that are stable or nearly so in a larger supercell, of 128 atoms whose images lie 17.4 Å apart, and corrected them likewise. That changed their energies by +0.24 eV at +1. In that cell they and the perfect crystal were last relaxed with four k-points in place of one, which by itself changed their energies by up to 0.01 eV. HSE06 wasn't run in that cell, and its energies at those charges are given the same changes. Any other charge takes the change of the nearest one that was repeated.", "As the Fermi level rises through the gap, the defect's charge goes from +1 to 0. (+1/0) is shallow: no deeper state of its electron was found, and a hydrogen-like model with a calculated band mass of 0.17 free-electron masses binds it by under 0.01 eV. No negative state was found to be stable in the gap (though the crossing (+1/−1) lies only 0.17 eV inside the conduction band).", "Counting from the valence-band top, the study from r²SCAN+rVV10's energies, in the same gap, has (+1/0) shallow, under 0.01 eV from the conduction-band bottom by a hydrogen-like model.", "At a charge of +1, it has 3 Se at 2.45 Å, where Pb had 6 Se at 3.07 Å (of which 3 Se are now 3.38 to 3.46 Å away), and lies 0.5 Å off the site.", "At a charge of −1 it can rearrange, but the best such structure that was found misses being stable by 0.33 eV where it comes nearest: it has 3 Se at 2.47 to 2.69 Å, where Pb had 6 Se at 3.07 Å (of which 3 Se are now 3.76 to 4.00 Å away), and lies 1.1 Å off the site.", "The defect's own relaxation in HSE06 gained 0.02 eV at +1, 0.02 eV at 0 and 0.02 eV at −1.", "A shallow level's depth isn't the hybrid's own, since the model takes the mass and permittivity that the study in r²SCAN used."], "on DD-RSH-CAM": ["Our DFT code then relaxed the perfect cell and three of the defect's structures in DD-RSH-CAM, on the same lattice but without dispersion forces. The perfect cell's atoms hardly moved. The valence-band top is the perfect cell's highest level, moved by DD-RSH-CAM's step from its k-point to the true top, and the gap of 0.5 eV is DD-RSH-CAM's by our DFT code. DD-RSH-CAM's share of exact exchange falls from 100% at short range to 6% at long range, which is the inverse of the crystal's electronic permittivity, and is half way between at 0.4 Å.", "At each structure's end our DFT code searched for a lower electronic state, with the net spin free. The atoms were held in that search, so it can miss a state that is lower only once they have moved. For the states that count it found none more than 0.03 eV lower.", "With r²SCAN+rVV10, VASP also relaxed the states that are stable or nearly so in a larger supercell, of 128 atoms whose images lie 17.4 Å apart, and corrected them likewise. That changed their energies by +0.24 eV at +1. In that cell they and the perfect crystal were last relaxed with four k-points in place of one, which by itself changed their energies by up to 0.01 eV. DD-RSH-CAM wasn't run in that cell, and its energies at those charges are given the same changes. Any other charge takes the change of the nearest one that was repeated.", "As the Fermi level rises through the gap, the defect's charge goes from +1 to 0. (+1/0) is shallow: no deeper state of its electron was found, and a hydrogen-like model with a calculated band mass of 0.17 free-electron masses binds it by under 0.01 eV. No negative state was found to be stable in the gap (though the crossing (+1/−1) lies only 0.21 eV inside the conduction band).", "Counting from the valence-band top, the study from r²SCAN+rVV10's energies, in HSE06's gap of 0.7 eV, has (+1/0) shallow, under 0.01 eV from the conduction-band bottom by a hydrogen-like model.", "At a charge of +1, it has 3 Se at 2.47 Å, where Pb had 6 Se at 3.07 Å (of which 3 Se are now 3.34 to 3.44 Å away), and lies 0.4 Å off the site.", "At a charge of −1 it can rearrange, but the best such structure that was found misses being stable by 0.41 eV where it comes nearest: it has 3 Se at 2.47 to 2.69 Å, where Pb had 6 Se at 3.07 Å (of which 3 Se are now 3.70 to 3.94 Å away), and lies 1.1 Å off the site.", "The defect's own relaxation in DD-RSH-CAM gained 0.01 eV at +1, 0.01 eV at 0 and 0.02 eV at −1.", "A shallow level's depth isn't the hybrid's own, since the model takes the mass and permittivity that the study in r²SCAN used."]}, "run_times": ["HSE06 single point, with a search for lower states, in our DFT code (54 atoms): 208 s on 8 vCPUs (AMD EPYC).", "HSE06 relaxation, with a search for lower states, in our DFT code, 4 runs (54 atoms): 107 to 821 s each on 8 vCPUs (AMD EPYC, Intel Xeon).", "HSE06 band edges of the host in our DFT code (2 atoms): 6 s on 16 vCPUs (AMD EPYC).", "DD-RSH-CAM single point, with a search for lower states, in our DFT code (54 atoms): 393 s on 8 vCPUs (AMD EPYC).", "DD-RSH-CAM relaxation, with a search for lower states, in our DFT code, 4 runs (54 atoms): 129 to 1,211 s each on 8 vCPUs (AMD EPYC, Intel Xeon).", "DD-RSH-CAM band edges of the host in our DFT code (2 atoms): 6 s on 16 vCPUs (AMD EPYC).", "HSE06 single point of a reference in our DFT code, 2 runs (1 to 2 atoms): 15 to 28 s each on 8 vCPUs (AMD EPYC).", "r²SCAN+rVV10 single point, with a search for lower states, in our DFT code, 2 runs (54 atoms): 60 to 197 s each on 8 vCPUs (AMD EPYC, Intel Xeon).", "r²SCAN+rVV10 single point of a reference in our DFT code, 2 runs (1 to 2 atoms): 4 to 7 s each on 8 vCPUs (AMD EPYC, Intel Xeon)."]}